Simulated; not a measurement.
{"material": "Fm-3m La(100) on Im-3m Ta(100)", "family": "joints between two conductors", "design": {"substrate": "Ta", "film": "La Fm-3m", "fit": 1}, "method": "One abrupt interface between two stoichiometric slabs in vacuum, at 0 K, with the film strained to the substrate. Indices are on the axes of each space group's standard setting. Each crystal was relaxed beforehand in r²SCAN+rVV10 in VASP. The learned potential PET-MAD ranked its faces and endings, and with D3 chose the arrangement, and but for magnetic metals and some other magnets set the film's thinning and inner displacements and each slab's far face, which DFT holds as they are. r²SCAN+rVV10 in our DFT code (PAW, 480 eV, dipole correction) relaxed up to 6 Å on each side of the interface, and the same atoms of each slab alone, for up to three pairs of endings. The values are those of the pair with the highest work of separation less the cost of its two cuts, which is the potential's less what the bare slabs gain in DFT.", "check_against_measurements": {"summary": "The works were compared with published values for 30 pairs. The 6 pairs of solid elements, whose values rest on estimated surface energies, were 0.27 J/m² off (root mean square), but the 24 of a metal on a carbide, nitride or boride, mostly measured as liquid drops and then raised by 28% (the median by which the solid metals' calculated surface energies exceed their liquids' measured surface tensions), were 1.3 J/m² too high on average, and their differences hardly beat predicting none (1.15 against 1.26 J/m²). The work functions of 41 faces, nearly all of elements, were 0.31 eV off, and 0.11 eV too low on average. Works between other compounds, and the distance, are unchecked. About a fifth of the library was added after this comparison: most of its magnets, ordered alloys and semimetals, every crystal of over 24 atoms, and those with Pr, Nd or a noble gas.", "properties": {"work of separation": {"bar": "missed, with an error in a change of 1.18 J/m², against a bar of 0.45 and 1.44 for predicting no change", "least_change_taken_as_resolved": "1.45 J/m²"}, "contact potential": {"bar": "missed, with an error in a change of 0.41 eV, against a bar of 0.30 and 0.82 for predicting no change", "least_change_taken_as_resolved": "0.45 eV"}}}, "warnings": ["Nothing tests how far the two crystals would react in time, or whether this interface could be grown. Other faces, endings or oxygen contents can give very different values."], "substrate": {"formula": "Ta", "space_group": "Im-3m", "lattice_lengths_A": [3.294, 3.294, 3.294], "face": "(100)", "cells_in_the_ending": 1, "outer_planes_before_relaxing": "Ta, Ta at 1.6 Å", "bare_work_function_eV": 3.93}, "film": {"formula": "La", "space_group": "Fm-3m", "lattice_lengths_A": [5.255, 5.255, 5.255], "face": "(100)", "cells_in_the_ending": 1, "outer_planes_before_relaxing": "La, La at 2.6 Å", "note": "The lattice lengths are the unstrained crystal's, and the bare levels the strained film's.", "bare_work_function_eV": 2.88}, "fit": "4 cells of La(100) on 5 of Ta(100), with [01-1] along [02-1], in 54.3 Å² and 55 atoms; the film is strained by −0.9% and −0.9% in the plane and +2.3% along its normal", "values": {"work_of_separation_J_per_m2": 2.41, "shortest_distance_across_A": 3.01, "contact_potential_eV": -1.04}, "standard_errors": {}, "definitions": {"work_of_separation_J_per_m2": "The energy to part the interface into two relaxed slabs, with the film still strained.", "shortest_distance_across_A": "The shortest distance between an atom of the substrate and one of the film.", "contact_potential_eV": "The film's work function less the substrate's, on the bare faces that join."}, "search": ["the learned potential PET-MAD, with D3's dispersion, relaxed 32 placings, and has a work of separation of 2.85 J/m² for this one"], "other_endings": [], "bonding": "shortest distance across 3.01 Å (La–Ta, the film's atom first); contacts within 1.17 times their covalent radii and 0.7 Å of both atoms' shortest: La–Ta 29.5 per nm² at 3.01–3.50 Å", "structure": {"cell_A": [[3.294, 6.588, 0.0], [-6.588, 3.294, 0.0], [0.0, 0.0, 35.84]], "symbols": "Ta Ta Ta Ta Ta Ta Ta Ta Ta Ta Ta Ta Ta Ta Ta Ta Ta Ta Ta Ta Ta Ta Ta Ta Ta Ta Ta Ta Ta Ta Ta Ta Ta Ta Ta La La La La La La La La La La La La La La La La La La La La", "substrate_atoms": 35, "positions_from_the_learned_potential_A": [[-3.3, 3.29, 7.0], [-1.65, 4.94, 8.44], [-3.3, 3.29, 10.11], [-1.65, 4.94, 11.79], [-3.29, 3.31, 13.42], [-1.64, 4.96, 15.11], [-3.38, 3.27, 16.66], [-3.3, 6.59, 7.0], [-1.65, 8.23, 8.44], [-3.3, 6.59, 10.11], [-1.65, 8.24, 11.79], [-3.3, 6.58, 13.43], [-1.64, 8.24, 15.0], [-3.2, 6.63, 16.65], [3.29, 6.59, 7.0], [-4.95, 4.94, 8.44], [3.29, 6.59, 10.11], [-4.94, 4.94, 11.79], [-0.01, 0.01, 13.43], [-4.94, 4.93, 15.11], [-3.25, 9.79, 16.66], [-0.01, 3.29, 7.0], [1.64, 4.94, 8.44], [-0.0, 3.29, 10.11], [1.65, 4.94, 11.79], [0.0, 3.3, 13.45], [1.67, 4.95, 15.11], [0.0, 3.31, 16.6], [-0.01, 6.59, 7.0], [-1.65, 1.64, 8.44], [-0.0, 6.59, 10.11], [-1.65, 1.65, 11.79], [0.01, 6.59, 13.42], [-1.66, 1.66, 15.11], [-0.02, 6.69, 16.65], [-4.16, 7.33, 28.84], [-1.68, 8.16, 26.46], [-4.14, 7.35, 23.68], [-1.8, 8.1, 19.94], [1.8, 4.67, 18.88], [-5.8, 4.03, 28.84], [-3.32, 4.86, 26.46], [-5.79, 4.06, 23.68], [-3.27, 4.58, 21.38], [-5.18, 4.78, 18.87], [-0.86, 5.68, 28.84], [1.62, 6.51, 26.46], [-0.85, 5.7, 23.68], [1.62, 6.66, 21.38], [-1.38, 5.11, 18.88], [-2.51, 2.39, 28.84], [-0.03, 3.22, 26.46], [-2.5, 2.41, 23.68], [0.07, 3.27, 21.93], [-1.79, 1.88, 18.87]], "relaxed_positions_A": [[-3.3, 3.29, 7.0], [-1.65, 4.94, 8.44], [-3.3, 3.29, 10.11], [-1.65, 4.94, 11.79], [-3.3, 3.3, 13.48], [-1.65, 4.95, 15.12], [-3.33, 3.3, 16.63], [-3.3, 6.59, 7.0], [-1.65, 8.23, 8.44], [-3.3, 6.59, 10.11], [-1.65, 8.24, 11.79], [-3.29, 6.59, 13.47], [-1.64, 8.24, 15.07], [-3.23, 6.59, 16.63], [3.29, 6.59, 7.0], [-4.95, 4.94, 8.44], [3.29, 6.59, 10.11], [-4.94, 4.94, 11.79], [0.0, -0.01, 13.48], [-4.93, 4.93, 15.12], [-3.29, 9.83, 16.62], [-0.01, 3.29, 7.0], [1.64, 4.94, 8.44], [-0.0, 3.29, 10.11], [1.65, 4.94, 11.79], [0.0, 3.29, 13.49], [1.66, 4.94, 15.12], [0.0, 3.29, 16.57], [-0.01, 6.59, 7.0], [-1.65, 1.64, 8.44], [-0.0, 6.59, 10.11], [-1.65, 1.65, 11.79], [0.0, 6.59, 13.48], [-1.65, 1.64, 15.12], [0.01, 6.64, 16.63], [-4.13, 7.34, 29.18], [-1.65, 8.17, 26.8], [-4.12, 7.36, 24.03], [-1.68, 8.18, 20.2], [1.85, 4.66, 18.85], [-5.77, 4.04, 29.18], [-3.29, 4.87, 26.8], [-5.76, 4.07, 24.03], [-3.25, 4.85, 21.71], [-5.18, 4.72, 18.85], [-0.83, 5.69, 29.18], [1.65, 6.52, 26.8], [-0.82, 5.71, 24.03], [1.65, 6.56, 21.71], [-1.39, 5.14, 18.86], [-2.48, 2.4, 29.18], [0.0, 3.23, 26.8], [-2.47, 2.42, 24.03], [0.03, 3.25, 21.74], [-1.84, 1.88, 18.86]], "largest_force_eV_per_A": 0.072}, "run_times": ["structure search with the learned potential PET-MAD and D3 (55 atoms): 71 s on 16 vCPUs (AMD EPYC).", "r²SCAN+rVV10 relaxation of a slab in our DFT code, 2 runs (20 to 55 atoms): 95 to 290 s each on 16 vCPUs (AMD EPYC).", "r²SCAN+rVV10 single point of a slab in our DFT code, 2 runs (35 to 55 atoms): 27 to 74 s each on 16 vCPUs (AMD EPYC).", "r²SCAN+rVV10 relaxation of a slab in our DFT code (35 atoms): 23 s on 16 vCPUs (AMD EPYC).", "r²SCAN+rVV10 single point of a slab in our DFT code (20 atoms): 74 s on 16 vCPUs (AMD EPYC)."]}